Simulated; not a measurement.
{"material": "amorphous Ti₀.₉Al₀.₁O₁.₁₉N₀.₅₁ on GaN", "family": "amorphous insulators on GaN and silicon carbide", "design": {"channel": "GaN", "host": "Ti", "guest": "Al", "share": 0.1, "nitrogen": 0.3}, "what": "one cell of amorphous Ti₀.₉Al₀.₁O₁.₁₉N₀.₅₁", "formula": "Al4Ti36N20O48", "method": "Quenched from the melt with the learned potential PET-MAD, which also gave the vibrations, and relaxed with its cell in r²SCAN (our DFT code). The gap with vibrations is from one snapshot, so its difference from the gap at rest is noisy. A gap is at Γ. It passes over one filled level for every 20 anions, and up to as many empty ones that are spread over fewer than ten atoms. The optical permittivity is from r²SCAN in VASP.", "check_against_measurements": {"summary": "Barriers for holes were compared with 18 photoemission values from three groups, mostly of simple oxides on GaN. A change of insulator within one group's values was 0.63 eV off, against 1.03 eV for predicting no change, but among the metal oxides alone it was hardly better than predicting no change. Barriers for electrons failed the same check (1.6 eV off, no better than no change), and oxynitrides, the interface's own dipole and the other properties are unchecked.", "properties": {"barrier for holes": {"bar": "missed, with an error in a change of 0.63 eV, where 0.5 was allowed and predicting no change gives 1.03", "least_change_taken_as_resolved": "0.65 eV"}}, "failed": {"barrier for electrons": "an error in a change of 1.63 eV, against a bar of 0.50 and 1.60 for predicting no change"}}, "known_limit": "Against 12 measured cases on GaN and SiC, ten of this method's conduction edges were within about 0.8 eV, as often high as low. MgO's was about 3 eV too low, and that of an oxide of Al and Ti 1.5 eV too high. So a change in the barrier for electrons between insulators was no better than predicting none.", "caveats": ["By our own rule, a cell is partly crystallised if its cations' strongest Bragg peak is over half a perfect crystal's. Glassy ones have 0.15 to 0.4 of it, and some lie between.", "The hybrid's gaps of these glasses can miss those of real films by about 2 eV either way. Silica's is 9.9 eV against a measured 8.9 (Afanas'ev and Stesmans, 2000), and MgO's barriers on GaN are 2.3 eV for holes and 0.1 for electrons, against a measured 1.2 and 2.8 (Supardan and colleagues, 2019)."], "quench_ps": 14.4, "partly_crystallised": false, "gap_ev": {"r2scan": 2.212, "hse06": 3.122, "dielectric_dependent_pbe0": 3.134, "dielectric_dependent_pbe0_with_vibrations": 2.901}, "cations": {"Al": {"anions_around": 4.0, "median_bond_angstrom": 1.793}, "Ti": {"anions_around": 5.583, "median_bond_angstrom": 1.973}}, "largest_force_left_ev_angstrom": 0.031, "structure_from_learned_potential": {"lattice_angstrom": [[10.95, 0.0, 0.0], [0.0, 10.95, 0.0], [0.0, 0.0, 10.95]], "sites_fractional": [["Ti", 0.0808, 0.068, 0.6152], ["Al", 0.713, 0.8474, 0.5807], ["Ti", 0.5317, 0.4871, 0.2004], ["N", 0.0393, 0.7869, 0.1263], ["Ti", 0.1768, 0.0588, 0.3487], ["O", 0.1667, 0.6206, 0.2377], ["Ti", 0.0078, 0.0705, 0.876], ["Ti", 0.232, 0.6261, 0.628], ["N", 0.2405, 0.9991, 0.1912], ["O", 0.3248, 0.4169, 0.4259], ["O", 0.1465, 0.2374, 0.2871], ["Ti", 0.6281, 0.2049, 0.3895], ["O", 0.1661, 0.1125, 0.9504], ["O", 0.7933, 0.9019, 0.1339], ["O", 0.3167, 0.2728, 0.863], ["O", 0.8046, 0.5199, 0.5344], ["Ti", 0.6104, 0.2239, 0.683], ["O", 0.8707, 0.8994, 0.3407], ["Al", 0.5399, 0.2099, 0.1164], ["Ti", 0.3078, 0.5702, 0.3208], ["Al", 0.3556, 0.39, 0.7556], ["Ti", 0.9792, 0.281, 0.3371], ["O", 0.6955, 0.4486, 0.2453], ["N", 0.2673, 0.786, 0.6662], ["Ti", 0.5215, 0.9537, 0.8059], ["N", 0.9924, 0.1766, 0.7153], ["N", 0.58, 0.84, 0.6866], ["Ti", 0.3477, 0.3883, 0.015], ["Ti", 0.2651, 0.1122, 0.7967], ["O", 0.2194, 0.4532, 0.6921], ["N", 0.489, 0.5772, 0.3551], ["O", 0.7663, 0.2333, 0.6361], ["N", 0.2495, 0.5336, 0.985], ["O", 0.9653, 0.0301, 0.0408], ["O", 0.4458, 0.8636, 0.4651], ["Ti", 0.9994, 0.6518, 0.2314], ["O", 0.9325, 0.1059, 0.2448], ["Ti", 0.116, 0.6548, 0.0031], ["O", 0.0196, 0.8947, 0.5785], ["Ti", 0.8568, 0.2848, 0.7698], ["Ti", 0.3805, 0.6514, 0.9893], ["O", 0.2235, 0.9712, 0.4991], ["N", 0.2121, 0.1934, 0.6378], ["O", 0.4832, 0.0588, 0.0978], ["N", 0.0922, 0.7461, 0.8576], ["Ti", 0.3733, 0.1731, 0.5623], ["Ti", 0.1164, 0.8104, 0.4686], ["O", 0.8178, 0.6523, 0.2274], ["N", 0.8099, 0.2541, 0.3962], ["O", 0.6363, 0.5965, 0.8071], ["O", 0.5238, 0.5956, 0.0767], ["Ti", 0.2155, 0.8228, 0.1914], ["O", 0.0204, 0.1067, 0.4493], ["O", 0.9062, 0.9404, 0.8241], ["O", 0.9564, 0.4085, 0.7366], ["N", 0.9891, 0.5553, 0.0875], ["O", 0.5568, 0.1455, 0.5276], ["O", 0.4407, 0.4721, 0.8692], ["N", 0.3917, 0.0419, 0.6796], ["O", 0.6123, 0.3791, 0.4639], ["O", 0.5326, 0.3579, 0.0466], ["Ti", 0.9138, 0.6383, 0.5594], ["O", 0.4273, 0.5784, 0.6209], ["O", 0.6732, 0.3381, 0.8102], ["Ti", 0.0886, 0.3361, 0.6481], ["Ti", 0.7469, 0.795, 0.2758], ["Ti", 0.8608, 0.1656, 0.0904], ["N", 0.0994, 0.8919, 0.3245], ["O", 0.3476, 0.7453, 0.2723], ["O", 0.8879, 0.2046, 0.9216], ["O", 0.911, 0.3114, 0.149], ["O", 0.7566, 0.4741, 0.0005], ["O", 0.3301, 0.1531, 0.3941], ["Ti", 0.3139, 0.2874, 0.2717], ["Ti", 0.6265, 0.9534, 0.1005], ["Ti", 0.8482, 0.4767, 0.1368], ["Ti", 0.5172, 0.6851, 0.734], ["O", 0.3541, 0.9868, 0.9003], ["N", 0.3521, 0.4496, 0.1948], ["O", 0.7819, 0.9893, 0.5481], ["O", 0.6868, 0.0633, 0.3313], ["N", 0.1348, 0.9788, 0.7662], ["N", 0.3284, 0.2362, 0.109], ["O", 0.0575, 0.6432, 0.6419], ["O", 0.9835, 0.6944, 0.4173], ["N", 0.2604, 0.7734, 0.0273], ["Ti", 0.2448, 0.8353, 0.844], ["Ti", 0.6203, 0.4627, 0.9068], ["Al", 0.3517, 0.9075, 0.5836], ["Ti", 0.9949, 0.8334, 0.7421], ["N", 0.4089, 0.7435, 0.8479], ["O", 0.5163, 0.2618, 0.2704], ["O", 0.6005, 0.9027, 0.9496], ["O", 0.0456, 0.3478, 0.4954], ["N", 0.4496, 0.3189, 0.6367], ["O", 0.2265, 0.6552, 0.4658], ["Ti", 0.9595, 0.9314, 0.1835], ["Ti", 0.4673, 0.4565, 0.5058], ["N", 0.5863, 0.8294, 0.2172], ["O", 0.6773, 0.7704, 0.4367], ["Ti", 0.5038, 0.763, 0.354], ["Ti", 0.3062, 0.0731, 0.0571], ["Ti", 0.842, 0.0533, 0.4127], ["Ti", 0.7733, 0.4238, 0.4009], ["O", 0.6939, 0.1455, 0.0944], ["O", 0.6045, 0.0975, 0.7885], ["O", 0.8391, 0.7597, 0.6486], ["O", 0.9283, 0.4502, 0.3194]]}, "structure_after_r2scan": {"lattice_angstrom": [[11.006, 0.17, -0.048], [0.17, 10.657, 0.244], [-0.048, 0.244, 11.072]], "sites_fractional": [["Ti", 0.089, 0.0699, 0.6144], ["Al", 0.7045, 0.8315, 0.5856], ["Ti", 0.5323, 0.4868, 0.205], ["N", 0.0485, 0.774, 0.1532], ["Ti", 0.1801, 0.0605, 0.3562], ["O", 0.1459, 0.5526, 0.284], ["Ti", 0.0108, 0.0753, 0.8735], ["Ti", 0.2403, 0.631, 0.6216], ["N", 0.2543, 0.0131, 0.2014], ["O", 0.3299, 0.4136, 0.4326], ["O", 0.145, 0.2367, 0.287], ["Ti", 0.628, 0.1975, 0.387], ["O", 0.1646, 0.1149, 0.9454], ["O", 0.7947, 0.8972, 0.1414], ["O", 0.3154, 0.2775, 0.8591], ["O", 0.7918, 0.5292, 0.5137], ["Ti", 0.6164, 0.2198, 0.679], ["O", 0.8749, 0.8858, 0.3491], ["Al", 0.5521, 0.2114, 0.1128], ["Ti", 0.3033, 0.5599, 0.32], ["Al", 0.3607, 0.3923, 0.7481], ["Ti", 0.9787, 0.2728, 0.3334], ["O", 0.6964, 0.4378, 0.2341], ["N", 0.298, 0.7733, 0.6876], ["Ti", 0.5187, 0.9489, 0.8087], ["N", 0.002, 0.1951, 0.715], ["N", 0.5678, 0.8328, 0.687], ["Ti", 0.3518, 0.4034, 0.0118], ["Ti", 0.268, 0.1217, 0.7952], ["O", 0.22, 0.4576, 0.6867], ["N", 0.4941, 0.5743, 0.358], ["O", 0.7758, 0.235, 0.6356], ["N", 0.2601, 0.5654, 0.0056], ["O", 0.9686, 0.0246, 0.0398], ["O", 0.4272, 0.8606, 0.4526], ["Ti", 0.9964, 0.6223, 0.2447], ["O", 0.9318, 0.0993, 0.2424], ["Ti", 0.1087, 0.6687, 0.0125], ["O", 0.013, 0.9015, 0.5812], ["Ti", 0.8618, 0.2984, 0.7559], ["Ti", 0.3763, 0.6905, 0.0336], ["O", 0.2185, 0.977, 0.5132], ["N", 0.2153, 0.2002, 0.6318], ["O", 0.4859, 0.0664, 0.0904], ["N", 0.091, 0.7495, 0.8581], ["Ti", 0.3801, 0.1719, 0.5607], ["Ti", 0.0835, 0.7959, 0.4669], ["O", 0.8137, 0.6458, 0.2305], ["N", 0.8103, 0.2454, 0.394], ["O", 0.6271, 0.5971, 0.7967], ["O", 0.5252, 0.6005, 0.0837], ["Ti", 0.2153, 0.8403, 0.196], ["O", 0.0182, 0.111, 0.4486], ["O", 0.9086, 0.9497, 0.8171], ["O", 0.9447, 0.4428, 0.6981], ["N", 0.9872, 0.5572, 0.0858], ["O", 0.5613, 0.1384, 0.527], ["O", 0.4352, 0.4766, 0.8595], ["N", 0.3934, 0.0377, 0.6778], ["O", 0.6147, 0.3688, 0.4594], ["O", 0.5304, 0.3605, 0.0402], ["Ti", 0.9138, 0.6004, 0.5877], ["O", 0.425, 0.5705, 0.6211], ["O", 0.6737, 0.3387, 0.8013], ["Ti", 0.0937, 0.3432, 0.6355], ["Ti", 0.7467, 0.7909, 0.2832], ["Ti", 0.8659, 0.1659, 0.0821], ["N", 0.1037, 0.8997, 0.3283], ["O", 0.3446, 0.7252, 0.2375], ["O", 0.8897, 0.2131, 0.9134], ["O", 0.9135, 0.3104, 0.143], ["O", 0.7541, 0.4739, 0.9903], ["O", 0.3355, 0.1514, 0.3949], ["Ti", 0.3153, 0.2811, 0.2638], ["Ti", 0.6304, 0.9535, 0.097], ["Ti", 0.8421, 0.4776, 0.1252], ["Ti", 0.4881, 0.6878, 0.7472], ["O", 0.3609, 0.9997, 0.8971], ["N", 0.3582, 0.4474, 0.1977], ["O", 0.7755, 0.9756, 0.5499], ["O", 0.6923, 0.0545, 0.3315], ["N", 0.1403, 0.9829, 0.7646], ["N", 0.3144, 0.2473, 0.1001], ["O", 0.071, 0.6657, 0.6352], ["O", 0.9751, 0.6723, 0.4301], ["N", 0.244, 0.817, 0.0291], ["Ti", 0.2443, 0.8405, 0.8471], ["Ti", 0.616, 0.4612, 0.8958], ["Al", 0.3526, 0.902, 0.5837], ["Ti", 0.985, 0.8293, 0.7392], ["N", 0.4213, 0.7614, 0.8822], ["O", 0.5178, 0.2567, 0.2623], ["O", 0.611, 0.9017, 0.9519], ["O", 0.0473, 0.3532, 0.486], ["N", 0.4564, 0.3131, 0.638], ["O", 0.2314, 0.6834, 0.4625], ["Ti", 0.9573, 0.9275, 0.1913], ["Ti", 0.472, 0.4575, 0.5046], ["N", 0.586, 0.8282, 0.2179], ["O", 0.6649, 0.7676, 0.4394], ["Ti", 0.5041, 0.7607, 0.3542], ["Ti", 0.3075, 0.0782, 0.0552], ["Ti", 0.843, 0.0435, 0.4191], ["Ti", 0.7684, 0.42, 0.3915], ["O", 0.7006, 0.1438, 0.09], ["O", 0.6091, 0.0911, 0.7852], ["O", 0.8381, 0.7391, 0.6557], ["O", 0.922, 0.4463, 0.3115]]}, "run_times": ["r²SCAN and HSE06 on the channel's crystal in our DFT code (4 atoms): 11 s on 16 vCPUs (Intel Xeon).", "melt, quench and vibrations of the glass with PET-MAD, 6 runs (108 atoms): 963 to 1,600 s each on 4 vCPUs (AMD EPYC, Intel Xeon).", "r²SCAN relaxation of the glass in our DFT code, 6 runs (108 atoms): 218 to 569 s each on 16 vCPUs (Intel Xeon).", "levels of the glass in our DFT code, once with HSE06 and twice with dielectric-dependent PBE0, 6 runs (108 atoms): 482 to 728 s each on 16 vCPUs (Intel Xeon).", "melt and quench of the insulator on the channel with PET-MAD, 10 runs (292 atoms): 790 to 1,456 s each on 16 vCPUs (AMD EPYC, Intel Xeon).", "r²SCAN relaxation of the stack in our DFT code, 10 runs (382 atoms): 451 to 1,203 s each on 16 vCPUs (Intel Xeon)."]}